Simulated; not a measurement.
{"formula": "CeHgF6", "space_group": "Fm-3m", "property": "orbital make-up of the electronic states", "method": {"name": "r²SCAN, with Löwdin's projections of the states", "program": "our DFT code", "known_error": "In our tests on 61 crystals, our DFT code and VASP agreed within 0.05 eV on a centre and 1 point on a share nine times in ten, but another choice of orbitals often changes a share by 10 to 60% of itself, and typically moves a centre by 0.1 eV, or by 0.3 for an early metal's d and 0.7 for a metal's p."}, "notes": ["Our DFT code projects the states on free atoms' orbitals, made orthogonal by Löwdin's method, and our own script averages over energy, so counts and shares are approximate.", "A shell's centre is the mean energy of the middle 80% of its filled states, over all its element's atoms, and its marks are the means around their 10% and 90% points. Its count includes its share of the bonds, so a formally empty shell has one too.", "What a shell has below the lowest energy that is counted, as in the 2s bands of N, O and F, is left out, so its count can be short.", "Energies are from the valence-band top, and states are counted down to −12 eV, or −17 for Hg 5d. A shell may have gaps between its marks, so its centre is a mean and needn't be a level. Weight in a distant band can pull a mark far out, and the centre too.", "The shares of the highest filled and the lowest empty state are means over any states that are degenerate with them. Those within 0.3 eV can differ, since a flatter band nearby can outweigh that state.", "The rest of the states lies in shells that aren't named, such as most elements' outer s, or in no orbital, as between the atoms. Most metals' empty p shells aren't projected on, so their neighbours' counts and shares take in part of that weight.", "The d shell of Ce is wide enough to take in part of the neighbours' states, so its weight in the filled states can be too high.", "These states are calculated without spin–orbit coupling, which would split Ce 4f and Hg 5d.", "The remaining notes are on the crystal's structure and ground state.", "The gap of a halide in r²SCAN is typically 25 to 35% too narrow, by our tests.", "With spin–orbit coupling a gap in r²SCAN is usually too narrow, so it needn't be nearer the real one than the gap without."], "values": {"filled_shells": {"Ce 5d": {"electrons_per_atom": 1.1, "centre_eV": -2.65, "lower_mark_eV": -4.4, "upper_mark_eV": -1.7}, "Ce 4f": {"electrons_per_atom": 0.8, "centre_eV": -1.62, "lower_mark_eV": -3.0, "upper_mark_eV": -0.1}, "Hg 5d": {"electrons_per_atom": 9.9, "centre_eV": -3.23, "lower_mark_eV": -4.7, "upper_mark_eV": -0.6}, "F 2p": {"electrons_per_atom": 5.5, "centre_eV": -2.03, "lower_mark_eV": -3.9, "upper_mark_eV": -1.1}}, "shares_within_0.3_eV_of_the_valence_band_top_percent": {"F 2p": 54, "Hg 5d": 33, "Ce 4f": 7, "Ce 5d": 1, "the rest": 4}, "shares_within_0.3_eV_of_the_conduction_band_bottom_percent": {"Ce 4f": 97, "F 2p": 3}, "shares_of_the_highest_filled_state_percent": {"F 2p": 55, "Hg 5d": 31, "Ce 4f": 10, "the rest": 4}, "shares_of_the_lowest_empty_state_percent": {"Ce 4f": 100}}, "structure": {"cell": {"a": 8.895}, "sites": [["Ce", "4a", 0, 0, 0], ["Hg", "4b", 0.5, 0.5, 0.5], ["F", "24e", 0.2434, 0, 0]], "relaxed_in": "r²SCAN", "starting_structure": "a calculated one from the Alexandria database"}, "ground_state": {"method": "r²SCAN", "program": "our DFT code", "energy_above_hull_meV_per_atom": 81, "magnetic_order": "none"}, "notes_on_the_results": {"notes": ["The remaining notes are on the crystal's structure and ground state.", "The crystal lies 81 meV per atom above another structure of this formula, one from our own calculations in space group Pmn2_1."]}, "run_times": {"this_property": ["Our DFT code, r²SCAN single point with density of states (8 atoms, 5×5×5 k-mesh, 11×11×11 k-mesh for the density of states): 18 s on 4 vCPUs (Intel Xeon)."]}}